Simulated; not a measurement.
{"formula": "Hf7ZrO16", "space_group": "P1", "property": "point defect", "of": {"defect": "Nb on Hf's site", "site": ["Hf", "1a", 0.0167, 0.0165, 0.4999]}, "method": {"name": "r²SCAN supercell at one k-point, searched from several starting structures in PBEsol, relaxed in VASP, given its energies by single points in our DFT code, corrected for its size, and set against HSE06's band edges", "program": "VASP 6.6.1 for the supercells' structures, with our DFT code for their energies, our DFT code for the band edges and the permittivity, and pydefect 0.10.1 for the correction", "known_error": "Twenty donors' levels were 0.15 eV from measured ones on average, but the seven deeper than 0.1 eV were 0.4 off and the worst 1.4; formation energies were 0.5 eV off for Schottky and Frenkel pairs, nearly all in halides, and a like calculation of neutral oxygen vacancies was 0.8 eV off. All those tests but the oxygen vacancies' had VASP's energies for the supercells, and not our DFT code's. The cells weren't relaxed again in our DFT code, which would usually change the energies only slightly. A capture's relaxation and emission peak are more sensitive to that."}, "notes": ["Charges from +1 to −1 were calculated, in a supercell of 96 atoms whose images lie 10.1 Å apart. There, at one mean-value k-point, away from Γ, VASP relaxed eleven defect structures with PBEsol, and then, with r²SCAN, the best at each charge that the defect held. A relaxation stops, often at its first step in the second functional, once it is predicted to gain under 4 meV more in the first or 8 meV in the second, and that gain is counted. One that runs out of steps may have up to 50 meV left. The size correction (after Kumagai and Oba) uses a static permittivity of 20 to 24 by axis. Of three sites it is on the one that is lowest at a charge of +1, by 0.00 and 0.01 eV in PBEsol. Its other charges were started only there, and on another site its levels may differ. Of the seven sites that Hf has, only three were calculated.", "Where Nb has a partly filled d or f shell, its levels are less sure, since r²SCAN misplaces such a shell.", "Each charge's spin was chosen in PBEsol, at a k-point that splits degenerate levels, so a higher one may be the true one. Only the nearest neighbours are listed, so longer bonds may be left out. HSE06 often makes so wide a gap too narrow, by a few tenths of an eV or, in the widest, by over 2 eV, so levels may lie further from one edge or both than is given, and one just inside the true gap may be missed. The edges' error also passes into the formation energies of charged states, and of those with a shallow or localised carrier.", "The remaining notes are on the crystal's structure and ground state.", "The gap in r²SCAN is typically 20 to 30% too narrow, by our tests."], "structure": {"cell": {"a": 7.137, "b": 7.146, "c": 7.276, "alpha": 119.25, "beta": 119.16, "gamma": 90.33}, "sites": [["Hf", "1a", 0, 0, 0], ["Hf", "1a", 0.0167, 0.0165, 0.4999], ["Hf", "1a", 0.0326, 0.5323, 0.5653], ["Hf", "1a", 0.0493, 0.5493, 0.065], ["Hf", "1a", 0.4997, 0.4991, 0.0001], ["Hf", "1a", 0.5324, 0.0313, 0.5646], ["Hf", "1a", 0.5497, 0.0486, 0.0646], ["Zr", "1a", 0.5174, 0.5161, 0.5013], ["O", "1a", 0.0004, 0.8604, 0.6645], ["O", "1a", 0.1216, 0.3709, 0.7642], ["O", "1a", 0.1782, 0.928, 0.3012], ["O", "1a", 0.1861, 0.5481, 0.398], ["O", "1a", 0.3207, 0.1787, 0.1639], ["O", "1a", 0.3693, 0.7268, 0.8975], ["O", "1a", 0.389, 0.1384, 0.8005], ["O", "1a", 0.4096, 0.6602, 0.2634], ["O", "1a", 0.5011, 0.359, 0.6654], ["O", "1a", 0.6224, 0.8726, 0.7653], ["O", "1a", 0.6784, 0.4272, 0.2992], ["O", "1a", 0.6877, 0.0481, 0.3991], ["O", "1a", 0.8202, 0.6811, 0.1643], ["O", "1a", 0.8688, 0.2279, 0.8988], ["O", "1a", 0.8918, 0.6402, 0.802], ["O", "1a", 0.9104, 0.1598, 0.2646]], "relaxed_in": "r²SCAN", "starting_structure": "an ordered model of a disordered alloy, made by putting other elements into a structure from the Materials Project or the Crystallography Open Database and relaxing it with the learned potential PET-OMat"}, "values": {"host_band_gap_eV": 5.91, "stable_charges": [1, 0, -1], "transition_levels": [{"charges": "+1/0", "above_valence_band_eV": 3.98, "below_conduction_band_eV": 1.93}, {"charges": "0/-1", "above_valence_band_eV": 4.39, "below_conduction_band_eV": 1.52}], "formation_energy_with_fermi_level_at_valence_band_top_eV": {"+1": -3.43, "0": 0.54, "-1": 4.93}, "formation_energy_with_fermi_level_in_mid_gap_eV": -0.48, "growth_for_these_energies": {"favours_the_defect": "most", "chemical_potentials_from_elements_at_0_K_eV": {"Nb": -1.34, "Hf": -4.36}, "in_equilibrium_with": ["the phases into which the crystal would decompose, in its place", "solid ZrO₂ from the Materials Project", "solid NbO₂ from the Materials Project"]}, "unpaired_electrons": {"+1": 0, "0": 1, "-1": 2}, "capture_of_a_carrier": {"charge_before": 0, "captures": "hole", "zero_phonon_line_eV": 3.98, "relaxation_energy_eV": 0.92, "mean_phonon_energy_meV": 74, "huang_rhys_factor": 12.5, "classical_barrier_to_nonradiative_capture_eV": 2.54, "emission_peak_if_radiative_eV": 3.06, "emission_width_at_300_K_eV": 0.65}}, "ground_state": {"method": "r²SCAN", "program": "our DFT code", "energy_above_hull_meV_per_atom": 20, "magnetic_order": "none"}, "notes_on_the_results": {"notes": ["Aligned by the mean electrostatic potential, HSE06's valence-band top lies 0.72 eV below r²SCAN's, and its conduction-band bottom 0.45 eV above r²SCAN's, whose gap is 4.74 eV with the supercell's settings. These values leave out spin–orbit coupling, which narrows the ground state's gap by 0.04 eV. Unless it is said below, a deep level stays put while those edges move, so its depth changes by that edge's shift.", "The formation energies and levels are from single points in our DFT code with r²SCAN, at the same k-point, on the structures that VASP relaxed: the perfect cell's and the defect's at charges of +1, 0 and −1. The elements' energies are our DFT code's too, as the chemical potentials are. The structures, the spins, the orbitals that decide which states count and the relaxation that follows a capture are VASP's. So are r²SCAN's own gap and band edges above, and the energy by which the perfect crystal traps a carrier, which therefore compares only roughly with the energies here.", "At a charge of +1, it has 7 O at 1.93 to 2.24 Å, where Hf had 7 O at 2.03 to 2.25 Å. At a charge of 0, with one unpaired electron and 90% of the atoms' spin on one Nb, it has 7 O at 2.06 to 2.28 Å, where Hf had 7 O at 2.03 to 2.25 Å. At a charge of −1, with two unpaired electrons and 89% of the atoms' spin on one Nb, it has 7 O at 2.14 to 2.33 Å, where Hf had 7 O at 2.03 to 2.25 Å.", "These energies put the crystal 20 meV per atom above its competing phases of other formulas, which is within the functional's error, so it is taken as level with them, which narrows the chemical potentials' range or fixes them.", "At a charge of 0 the defect can capture a hole from the valence-band top, which frees 3.98 eV. The atoms then move, by 1.5 amu^½ Å in mass-weighted distance, and give 0.92 eV to phonons, so the emission peaks at 3.06 eV. Of that relaxation, 0.33 eV is the correction for the cell's size, mostly for the ions' polarisation beyond it. The motion and its forces are only those within the cell. By the forces that set off that motion, the phonons' mean energy is 74 meV, and so the Huang–Rhys factor is 12. That makes the band 0.61 eV wide at half its height in the cold, and 0.65 eV at 300 K. The two states' parabolas cross 2.5 eV up, which is the classical barrier to capture without light. Any error in HSE06's gap passes into these energies. Stiff modes rule the phonons' mean energy, so the Huang–Rhys factor is a lower bound. The hole is taken from its band's edge, though by this method it first traps itself in this crystal, by 0.54 eV, which would lower the zero-phonon line by as much. In our tests in GaN, this method's emission peaks were 0.15 to 0.9 eV too low.", "O₂ is taken as no richer than at 1000 K and 1 bar, and all else is at 0 K. With the Fermi level less than 3.43 eV above the valence-band top, or less than 0.97 eV below the conduction-band bottom, its energy is below zero, so it would form until it had pushed the Fermi level back."]}, "run_times": {"this_property": ["Our DFT code, r²SCAN single point (24 atoms, 48 k-points): 9 s on 16 vCPUs (AMD EPYC).", "Our DFT code, r²SCAN single point, 4 runs (96 atoms, 1 k-point): from 51 s to 5.1 min (spin-polarised) on 4 vCPUs (Intel Xeon), summing to 11 min.", "Our DFT code, HSE06 single point with band energies (24 atoms, 3×3×3 k-mesh, bands at 3 k-points): 2.9 min on 16 vCPUs (AMD EPYC).", "Our DFT code, r²SCAN single point with band energies (24 atoms, 4×4×4 k-mesh, bands at 4 k-points): 17 s on 16 vCPUs (AMD EPYC).", "Our DFT code, r²SCAN DFPT Γ-point phonons, permittivity and Born charges with their ground state (24 atoms, 48 k-points, 48-point k-mesh for the density and further k-points of its own for the field's response): 2.4 min on 16 vCPUs (AMD EPYC).", "pydefect, finite-size charge corrections, 13 runs: 2 to 3 s each on 4 vCPUs, summing to 27 s.", "Its runs, timed or not, include those on the perfect crystal, and any on an element, but not those behind its hull of competing phases."]}}